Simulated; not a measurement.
{"formula": "Fe5Pd", "space_group": "Cmmm", "property": "optical response and colour of a metal", "method": {"name": "r²SCAN", "program": "dft", "known_error": "In our tests on 21 metals, its reflectance near 633 nm missed the measured one by 4 percentage points in the median, but by 19 to 28 in copper, TiN and AuAl₂, and in an earlier test by 38 in VN."}, "notes": ["The spectrum is that of independent particles, without local fields or spin–orbit coupling. The free electrons' damping isn't calculated, but taken as 0.1 eV. The transitions between bands are smeared by 0.1 eV, and their lifetimes, which would smooth peaks and dips, are left out.", "A reflectance is a flat surface's at normal incidence, and the colour is that of its mirror reflection in daylight. They and ε are means over polarisations. The film is free-standing and has that mean ε, and the sunlight is AM1.5G. The sphere is far smaller than the wavelength, and a value for a range is a mean over photon energy. The dip is the lowest clear local minimum from 390 to 750 nm, and its place is only rough.", "These are the figures of the magnetic order that is given, and can change much with that order. The plasma energy and colour can be far off if the moments are false.", "The lowest plasmon is taken as the first energy at which ε₁ rises through zero with an ε₂ under 2, or under 5 if that zero is sharp.", "The remaining notes are on the crystal's structure and ground state.", "r²SCAN puts the magnetic metals Cr, Fe and Co too low in energy beside many of their compounds, so one that has been made can seem unstable, most of all where that element is among its competing phases.", "r²SCAN can give a metal moments that are too large, or that the real one lacks, and can choose the wrong order."], "structure": {"cell": {"a": 2.973, "b": 12.293, "c": 4.112}, "sites": [["Fe", "2a", 0, 0, 0], ["Fe", "4i", 0, 0.332, 0], ["Fe", "4j", 0, 0.1717, 0.5], ["Pd", "2c", 0.5, 0, 0.5]], "relaxed_in": "r²SCAN", "starting_structure": "a calculated one from the Alexandria database"}, "values": {"unscreened_plasma_energy_of_free_electrons_eV": 6.54, "least_unscreened_plasma_energy_over_polarisations_eV": 6.42, "polarisation_of_plasmon_and_onset": "none, as they are those of the mean ε", "lowest_plasmon_eV": null, "interband_onset_eV": null, "reflectance_percent": {"450 nm": 51, "550 nm": 54, "633 nm": 57, "650 nm": 59}, "permittivity_at_633_nm": {"ε1": -5.1, "ε2": 16}, "dip_in_reflectance": {"wavelength_nm": 410, "reflectance_percent": 49}, "interband_ε2": {"0.5 eV": 37, "0.75 eV": 28, "1 eV": 27, "1.25 eV": 23, "1.5 eV": 20, "2 eV": 15, "3 eV": 14, "5 eV": 5.8}, "plasmonic_quality_−ε1/ε2_at_633_nm": 0.32, "colour_CIELAB": {"L*": 78, "a*": 1, "b*": 2, "C*": 3}, "sunlight_absorbed_by_an_opaque_piece_percent": 35, "daylight_through_a_10_nm_film_percent": 27, "width_of_hyperbolic_range_eV": 0.0, "absorption_of_a_small_sphere_in_water_um2_per_um3": {"400 to 700 nm": 17, "700 to 1350 nm": 5.0}, "mean_interband_ε2_from_800_to_2500_nm": 26}, "ground_state": {"method": "r²SCAN", "program": "dft", "energy_above_hull_meV_per_atom": 29, "magnetic_order": "ferromagnetic"}, "notes_on_the_results": {"notes": ["The free electrons' plasma energy is 6.54 eV (6.8 along a, 6.4 along b and 6.4 along c). The mean ε₁ first rises through zero at 8.62 eV, but with an ε₂ of 2.1 that is too damped to count as a plasmon. With such a loss a zero counts only if its width is under a fifth of its energy, and this one's width is 1.97 eV. The mean ε has no plasmon up to 24 eV.", "The mean ε₂ of the transitions between bands is already over 1 at 0.3 eV, the lowest energy that is looked at, so no onset is given.", "At 633 nm, depending on the polarisation, it reflects 56% along a, 56% along b and 59% along c, a contrast of 3 points.", "The absorption of a small sphere of it in water has no strong, clear peak between 0.5 and 5 eV, but rises to 92 μm² per μm³ by 5 eV. The sphere's plasmon needs ε₁ near −3.5 and a small ε₂.", "From 2.94 eV to 3.25 eV, ε₁ is negative for one polarisation and positive for another, and that is the widest of several such stretches. But to count as hyperbolic it has to be larger in size than ε₂ in both, and no such range is 0.05 eV wide. Within that stretch it comes nearest at 3.16 eV, where ε is 0.90 + 15i along a, −1.5 + 15i along b and −0.58 + 16i along c."]}, "run_times": {"this_property": ["r²SCAN single point with independent-particle optics (6 atoms, 1,120 k-points, 55 empty bands, spin-polarised): 56 min on 4 vCPUs (AMD EPYC)."]}}